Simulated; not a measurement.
{"formula": "C17H19IrOS", "space_group": "P-1", "property": "effective masses", "method": {"name": "r²SCAN+rVV10 without spin–orbit coupling or phonons, as the bare bands' conductivity masses, averaged over each edge's carriers at 300 K", "program": "The DFT code and BoltzTraP2 26.3.1"}, "notes": ["A carrier's mass is the harmonic mean over directions.", "The distance to the next band is the least at one k-point, among the states within 0.1 eV of the edge.", "A density-of-states mass gives the effective density of states at 300 K, and can lie under the conductivity mass where a band isn't parabolic.", "Spin–orbit coupling on its heavy atoms can change the masses markedly.", "Values are capped at 50 mₑ. A heavier mass is only rough, and the interpolation's noise can make it far too light.", "Coordinates of k are in the reciprocal axes of the conventional cell.", "The remaining notes are on the crystal's structure and ground state.", "In a crystal of molecules, the gap in r²SCAN+rVV10 was typically 35 to 45% narrower than by G₀W₀ in our tests."], "structure": {"cell": {"a": 8.724, "b": 9.242, "c": 10.257, "alpha": 67.29, "beta": 77.24, "gamma": 73.31}, "sites": [["Ir", "2i", 0.11, 0.3155, 0.1156], ["H", "2i", 0.0781, 0.6219, 0.5433], ["H", "2i", 0.0967, 0.0016, 0.0364], ["H", "2i", 0.1068, 0.8166, 0.4418], ["H", "2i", 0.1514, 0.8317, 0.1872], ["H", "2i", 0.15, 1.045, 0.6954], ["H", "2i", 0.1832, 0.8706, 0.8472], ["H", "2i", 0.2242, 0.6938, 0.5818], ["H", "2i", 0.1938, 0.3841, 0.4066], ["H", "2i", 0.2602, 0.8585, 0.6763], ["H", "2i", 0.3003, 0.9289, 0.0672], ["H", "2i", 0.2874, 0.189, 0.5094], ["H", "2i", 0.3327, 0.3754, 0.5933], ["H", "2i", 0.3392, 0.5859, 0.1715], ["H", "2i", 0.3866, 0.2896, 0.3422], ["H", "2i", 0.3948, 0.5956, 0.3952], ["H", "2i", 0.4582, 0.3816, 0.0381], ["H", "2i", 0.4833, 0.0155, 0.1195], ["H", "2i", 0.4934, 0.9382, 0.3039], ["H", "2i", 0.4867, 0.8625, 0.796], ["C", "2i", 0.0043, 0.8823, 0.7276], ["C", "2i", 0.0194, 0.204, 0.3517], ["C", "2i", 0.0814, 0.3662, 0.7942], ["C", "2i", 0.1042, 0.7274, 0.5496], ["C", "2i", 0.1511, 0.0566, 0.2025], ["C", "2i", 0.1768, 0.949, 0.119], ["C", "2i", 0.1583, 0.915, 0.7369], ["C", "2i", 0.1914, 0.1991, 0.331], ["C", "2i", 0.2456, 0.3617, 0.8092], ["C", "2i", 0.2722, 0.1013, 0.2461], ["C", "2i", 0.2693, 0.2695, 0.4003], ["C", "2i", 0.2772, 0.3575, 0.9398], ["C", "2i", 0.3634, 0.3755, 0.6901], ["C", "2i", 0.4294, 0.3786, 0.9417], ["C", "2i", 0.4498, 0.0466, 0.2159], ["C", "2i", 0.4554, 0.6023, 0.1775], ["C", "2i", 0.4867, 0.6068, 0.3036], ["O", "2i", 0.0367, 0.3582, 0.6935], ["S", "2i", 0.0642, 0.6021, 0.0556]], "relaxed_in": "r²SCAN+rVV10", "starting_structure": "a measured one from the Crystallography Open Database"}, "values": {"electron_mass_mₑ": 22, "electron_masses_by_direction_mₑ": {"at 12° from [01−1]": 12, "at 14° from [011]": 24, "at 6° from a": "over 50"}, "electron_density_of_states_mass_mₑ": 12, "effective_density_of_conduction_states_at_300_K_per_cm3": 1e+21, "conduction_bottom_at": "near k = (0.21, 0.13, 0.26)", "distance_to_the_next_conduction_band_eV": 0.04, "hole_mass_mₑ": 17, "hole_masses_by_direction_mₑ": {"at 8° from a": 9.5, "at 10° from the normal to the ac plane": 18, "at 23° from [1−1−1]": "over 50"}, "hole_density_of_states_mass_mₑ": 8.1, "effective_density_of_valence_states_at_300_K_per_cm3": 5.8e+20, "valence_top_at": "Γ", "distance_to_the_next_valence_band_eV": 0.29}, "ground_state": {"method": "r²SCAN+rVV10", "program": "dft", "energy_above_hull_meV_per_atom": 151, "magnetic_order": "none"}, "notes_on_the_results": {"notes": ["The conduction band comes within 0.02 eV of its bottom at Γ too.", "Electrons, whose edge lies at a point near k = (0.21, 0.13, 0.26): 12.0 mₑ at 12° from [01−1], 23.8 at 14° from [011] and 87 at 6° from a, with a harmonic mean of 21.9. Their band comes within 0.02 eV of that edge at Γ, where the gap counts as direct. Their density-of-states mass, with all bands and valleys, is 11.7 mₑ. At the edge's own wavevector, the next band lies 0.15 eV higher. Among the states within 0.1 eV of the edge, that vertical distance falls to about 0.04 eV.", "Holes, whose edge lies at Γ: 9.47 mₑ at 8° from a, 17.7 at 10° from the normal to the ac plane and 52 at 23° from [1−1−1], with a harmonic mean of 16.6. Their density-of-states mass, with all bands and valleys, is 8.15 mₑ. At the edge's own wavevector, the next band lies 0.42 eV lower. Among the states within 0.1 eV of the edge, that vertical distance falls to about 0.29 eV."], "on_the_method": {"known_error": "We have no test on crystals of molecules or on bands as narrow as its electrons' and holes', whose masses depend strongly on the functional, and whose real carriers often hop as small polarons."}}, "run_times": {"this_property": ["r²SCAN+rVV10 single point with band energies, 5 runs (78 atoms, 18 k-points): from 7 s (bands at 1 k-point) to 2.3 min (bands at 320 k-points) on 16 vCPUs, summing to 4.3 min.", "BoltzTraP2, band interpolation and Boltzmann transport (78 atoms, 4 bands, 220 irreducible k-points): 2 s on 4 vCPUs (Intel Xeon).", "Together these used 69 vCPU-minutes."]}}